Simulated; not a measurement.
{"material": "amorphous Si₈₃Al₁₇ oxide", "nominal_atomic_percent": {"Al": 5.83, "O": 65.69, "Si": 28.47}, "how_its_cells_were_made": "The learned potential PET-MAD-S 1.6 cooled 6 melts of about 102 atoms (starting temperature 3800 to 4500 K) at 83 to 99 K/ps, with its pressure corrected to DFT's, to 45% of their starting temperature, and then to 300 K in a few ps. VASP, in r²SCAN+rVV10 without spin, then relaxed each glass's atoms and volume at 0 K. Springs kept the hot anions from pairing. So fast a quench leaves more disorder than a real glass has, and the composition may really crystallise or unmix.", "cell": "Number 3 of 6. One cell's values scatter about the glass's.", "atoms_in_the_cell": {"Al": 6, "O": 67, "Si": 29}, "structure": {"method": "A learned potential's quench, last relaxed in r²SCAN+rVV10 by our DFT code.", "cubic_cell_side_angstrom": 11.331, "positions_angstrom": {"Al": [[10.12, 5.21, 5.97], [6.03, 3.7, 4.7], [4.08, 2.21, 6.84], [8.73, 9.1, 1.26], [3.91, 9.53, 11.17], [10.69, 0.56, 9.75]], "O": [[6.16, 2.92, 3.19], [8.75, 7.53, 2.01], [7.97, 10.25, 2.32], [2.56, 8.52, 9.87], [2.9, 9.86, 5.79], [0.31, 8.5, 8.27], [6.94, 6.08, 0.74], [9.17, 2.24, 7.69], [9.81, 6.54, 4.69], [2.81, 6.22, 2.92], [9.87, 9.26, 4.65], [0.45, 10.3, 10.19], [8.02, 8.88, 11.02], [8.83, 5.08, 2.56], [5.42, 4.57, 10.33], [2.15, 6.39, 8.31], [0.02, 6.24, 6.89], [3.27, 9.13, 1.36], [5.55, 1.95, 9.88], [4.62, 7.04, 8.75], [1.78, 3.81, 10.03], [6.58, 10.93, 10.27], [3.95, 0.58, 7.25], [7.28, 0.5, 4.38], [4.27, 4.5, 4.27], [6.88, 3.51, 0.79], [1.76, 3.97, 3.67], [4.4, 3.42, 8.06], [10.52, 0.63, 0.13], [8.94, 4.81, 7.09], [5.27, 6.89, 3.77], [6.63, 5.26, 5.22], [9.81, 0.32, 3.65], [1.31, 10.83, 1.33], [9.71, 0.02, 6.27], [1.84, 4.54, 1.16], [0.61, 10.93, 5.09], [2.85, 2.77, 5.78], [0.34, 1.78, 9.03], [8.11, 1.58, 2.12], [3.1, 6.06, 10.72], [10.43, 9.41, 1.06], [5.33, 8.68, 10.82], [7.29, 0.59, 7.03], [6.76, 8.67, 8.67], [2.04, 10.43, 8.17], [1.58, 9.07, 3.47], [4.44, 9.4, 7.78], [4.04, 11.21, 10.81], [9.41, 7.9, 6.81], [0.92, 4.0, 7.63], [5.75, 1.18, 1.04], [2.84, 11.07, 3.41], [10.43, 4.23, 4.6], [4.83, 5.08, 1.68], [6.97, 3.6, 8.34], [7.66, 2.89, 5.74], [9.93, 6.69, 9.11], [2.31, 5.36, 5.84], [10.53, 4.13, 9.61], [5.65, 7.46, 6.44], [9.37, 5.64, 0.11], [7.57, 7.8, 4.83], [0.11, 5.81, 2.69], [0.54, 6.05, 10.74], [5.44, 2.15, 5.65], [9.38, 11.26, 8.84]], "Si": [[10.35, 10.81, 4.91], [8.88, 0.64, 7.5], [6.72, 9.29, 10.22], [0.53, 3.34, 9.09], [3.37, 10.45, 7.23], [11.27, 10.62, 0.53], [5.45, 8.15, 7.88], [10.38, 5.62, 10.25], [6.91, 1.38, 5.66], [1.32, 9.41, 9.14], [1.49, 5.45, 7.21], [10.53, 7.43, 7.85], [6.28, 6.82, 5.08], [3.19, 6.99, 9.41], [1.98, 10.26, 4.55], [2.3, 9.98, 2.28], [8.15, 3.44, 7.27], [8.29, 0.28, 3.07], [6.69, 2.28, 1.82], [9.11, 7.97, 5.19], [1.83, 5.09, 11.0], [10.11, 5.35, 3.48], [5.46, 0.65, 10.84], [5.56, 3.39, 9.18], [4.36, 5.75, 3.07], [2.77, 4.07, 4.92], [8.44, 6.14, 1.34], [1.6, 5.17, 2.61], [5.97, 4.81, 0.51]]}}, "density": {"method": "The volume that VASP's r²SCAN+rVV10 gave after the learned potential's quench.", "known_error": "It was 4% from the measured density (root mean square) in 45 oxide glasses and dense films.", "g_per_cm3": 2.34}, "thermal_conductivity": {"method": "Calculated by the harmonic theory of Allen and Feldman, in r²SCAN+rVV10 without spin, by our plane-wave PAW DFT code. That relaxed the cell's atoms again at its volume, to 0.003 eV/Å, and found its force constants by perturbation theory, at 500 eV and Γ. They were interpolated to 4×4×4 wavevectors, with the long-ranged forces of the Born charges. A mode's diffusivity sums its couplings to the others by the heat flux, and we gave that sum's delta function a Gaussian's standard deviation of 1.5 meV, which is four spacings of the lower half of the modes. The modes have Bose–Einstein statistics, and the structure is frozen at every temperature. Anharmonicity, the long free paths of sound waves, any electrons' heat and a film's interfaces are left out.", "known_error": "It usually reads low, and it failed its check on films. For about 55 bulk oxide glasses at room temperature, it gave a median 0.8 of the measured value, and 0.65 to 1.1 for eight in ten. About a quarter of those were measured as diffusivities, which we multiplied by our own heat capacities. For 19 oxide and nitride films the median was 0.8 too, but that range was 0.5 to 1.6, and it predicted the changes between one laboratory's films no better than assuming none. In–Zn and In–Ga–Zn oxides read 0.45 to 0.75, and no oxide of Hf or Zr could be checked. Other temperatures are nearly unchecked, and the cold values can be much lower still, as Si₃N₄'s was at 100 K.", "at_300_k_w_per_m_k": 0.898, "along_x_y_and_z_at_300_k_w_per_m_k": [0.818, 0.727, 1.15], "by_temperature_w_per_m_k": {"100 K": 0.45, "150 K": 0.623, "200 K": 0.743, "250 K": 0.831, "300 K": 0.898, "400 K": 0.99, "500 K": 1.05, "600 K": 1.09}}, "dielectric_response": {"method": "Perturbation theory in r²SCAN+rVV10 by our DFT code, on a shifted 2×2×2 mesh, with the ions' part from the harmonic modes at Γ. One soft mode can dominate that part in a cell.", "known_error": "These weren't themselves checked against measurements. In 356 oxide cells both constants were a median 2% above those of a method in VASP, whose static constant erred by about 25% against measured oxides. That one was 1.6 to 1.8 times too high for five of nine films with much La or Zr, and only 0.4 to 0.6 of the four highest measured constants, those of Nb₂O₅, SrTa₂O₆, LaLuO₃ and a bismuth borate.", "electronic_dielectric_constant": 2.23, "static_dielectric_constant": 4.28, "mean_born_charges_e": {"Al": 2.63, "O": -1.6, "Si": 3.16}}, "run_times": ["r²SCAN+rVV10 relaxation, perturbation theory with a field and Allen–Feldman sums in our DFT code (102 atoms): 513 s on 16 vCPUs (AMD EPYC)."]}